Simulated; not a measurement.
{"formula": "Mg2ZnSeS2", "space_group": "Cmc2_1", "property": "point defect", "of": {"defect": "Al on Zn's site"}, "method": {"name": "HSE06 supercell at one k-point, with the atoms held where r²SCAN left them after a search in PBEsol, and corrected for its size", "program": "VASP 6.6.1, with our DFT code for the band gap and the permittivities, and pydefect 0.10.1 for the correction", "known_error": "Twenty donors' levels were 0.13 eV from measured ones on average, but the eight deeper than 0.1 eV were 0.3 off and the worst 1.2."}, "notes": ["Charges from +1 to −1 were calculated, in a supercell of 48 atoms whose images lie 9.6 Å apart. There, at one mean-value k-point, away from Γ, VASP relaxed 13 defect structures with PBEsol, and then, with r²SCAN, the best at each charge that the defect held. A relaxation stops, often at its first step in the second functional, once it is predicted to gain under 4 meV more in the first or 8 meV in the second, and that gain is counted. One that runs out of steps may have up to 50 meV left. The size correction (after Kumagai and Oba) uses a static permittivity of 7.0 to 7.6 by axis.", "Only the nearest neighbours are listed, so longer bonds may be left out.", "The remaining notes are on the crystal's structure and ground state.", "The gap in r²SCAN is typically 20 to 30% too narrow, by our tests."], "caution": "Some of these results are doubtful; see the notes after them.", "values": {"host_band_gap_eV": 3.81, "stable_charges": [1, 0, -1], "further_charges_may_be_stable": true, "transition_levels": [{"charges": "+1/0", "above_valence_band_eV": 3.75, "below_conduction_band_eV": 0.06, "kind": "shallow donor"}, {"charges": "0/-1", "above_valence_band_eV": 3.77, "below_conduction_band_eV": 0.04}]}, "structure": {"cell": {"a": 11.991, "b": 6.971, "c": 6.532}, "sites": [["Mg", "8b", 0.1706, 0.1625, 0], ["Zn", "4a", 0, 0.3251, 0.4845], ["Se", "4a", 0, 0.3421, 0.8607], ["S", "8b", 0.163, 0.1692, 0.3759]], "relaxed_in": "r²SCAN", "starting_structure": "a calculated one from the Alexandria database"}, "ground_state": {"method": "r²SCAN", "program": "our DFT code", "energy_above_hull_meV_per_atom": 36, "magnetic_order": "none"}, "notes_on_the_results": {"notes": ["VASP then ran HSE06 on four of the defect's structures and on the perfect cell, with the atoms held. Those are the states that were stable in r²SCAN or might become so, and the hybrid hasn't tested any other charge. The valence-band top is the perfect cell's highest level, moved by r²SCAN's step from its k-point to the true top, and the gap of 3.8 eV is HSE06's by our DFT code.", "As the Fermi level rises through the gap, the defect's charge goes from +1 to 0, then −1. (+1/0) is shallow: no deeper state of its electron was found, and a hydrogen-like model with a calculated band mass of 0.24 free-electron masses binds it by roughly 0.063 eV. (0/−1) lies 3.77 eV above the valence-band top and 0.04 eV below the conduction-band bottom.", "Counting from the valence-band top, the study from r²SCAN's energies, in the same gap, has (+1/0) at 3.56 eV. That study's energy at a charge of 0 isn't plain r²SCAN's, whose self-interaction tends to spread a carrier. The trapped electron's energy is taken from its orbital, as calculated in the same structure without that carrier. Not all of that study's levels are settled.", "At a charge of +1, it has 2 S at 2.27 Å and 2 Se at 2.39 Å, where Zn had 2 S at 2.35 Å and 2 Se at 2.46 Å. At a charge of −1, it has 2 S at 2.39 Å, 1 Se at 2.46 Å and 2 Mg at 2.80 Å, where Zn had 2 S at 2.35 Å and 2 Se at 2.46 Å (of which 1 Se is now 3.70 Å away), and lies 1.4 Å off the site.", "No starting structure put a second electron into the first one's distortion, so a state with two may lie lower than any here, which would deepen its level or add one.", "A shallow level's depth isn't the hybrid's own, since the model takes its mass and permittivity from the study in r²SCAN. The level (0/−1) lies so near the conduction-band bottom that the charge −1 may not be stable. HSE06 often makes so wide a gap too narrow, by a few tenths of an eV or, in the widest, by over 2 eV, so levels may lie further from one edge or both than is given, and one just inside the true gap may be missed."]}, "run_times": {"this_property": ["Our DFT code, r²SCAN single point (12 atoms, 36 k-points): 14 s on 4 vCPUs (Intel Xeon Platinum 8259CL).", "Our DFT code, HSE06 single point (12 atoms, 3×3×3 k-mesh): 29 s on 16 vCPUs (AMD EPYC).", "Our DFT code, r²SCAN single point with band energies (12 atoms, 105 k-points, bands at 4 k-points): 11 s on 4 vCPUs (Intel Xeon 6975P-C).", "Our DFT code, r²SCAN DFPT Γ-point phonons, permittivity and Born charges with their ground state (12 atoms, 36 k-points, further k-points of its own for the field's response): 39 s on 16 vCPUs (AMD EPYC).", "pydefect, finite-size charge corrections, 18 runs: 1 to 3 s each on 4 vCPUs, summing to 39 s.", "Its runs, timed or not, include those on the perfect crystal, and the semilocal search for the defect's structures."]}}